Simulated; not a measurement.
{"formula": "BaCuPuO5", "space_group": "C2/c", "property": "magnetic ground state among collinear orders", "method": {"name": "r²SCAN", "program": "dft", "known_error": "On compounds of Ce, Yb and the actinides in our tests, it told rightly whether a magnet has a net moment or is an antiferromagnet in 29 of 41, and gave moments to 30 of 43 that have no magnetic order."}, "notes": ["The moments are spins alone, and a site's is that within a sphere whose radius is about 0.4 of its atom's shortest bond.", "A label such as O1 counts that element's sites, in the structure's order.", "The values with spin–orbit coupling rest on a further run, with no atom moved and the spins started along c. All the others leave it out. A small change in an actinide's spin doesn't show that the coupling matters little.", "The polarisation is averaged over about 0.1 eV.", "A partly filled 5f shell has several states in r²SCAN, and a calculation can end in one that is up to 0.1 eV per atom above the lowest, with another gap and another ranking of the magnetic orders.", "The moments on plutonium are the spins alone, without the orbital moment, which opposes the spin and is usually as large or larger. The real moments on plutonium, and their order, may be quite different, or they may vanish.", "Without a U, r²SCAN can turn an insulating oxide or halide with moments into a metal.", "r²SCAN can give a metal moments that are too large, or that the real one lacks, and can choose the wrong order."], "caution": "Some of these results are doubtful; see the notes after them.", "structure": {"cell": {"a": 7.012, "b": 9.692, "c": 7.962, "beta": 111.57}, "sites": [["Ba", "4e", 0, 0.3347, 0.25], ["Cu", "4e", 0, 0.6876, 0.25], ["Pu", "4a", 0, 0, 0], ["O", "4e", 0, 0.0667, 0.25], ["O", "8f", 0.0869, 0.1916, 0.5903], ["O", "8f", 0.2073, 0.4404, 0.9153]], "relaxed_in": "r²SCAN", "starting_structure": "a calculated one from the Alexandria database"}, "values": {"magnetic_order": "ferrimagnetic", "kind_of_order_is_decided_in_this_method": true, "net_moment_μB_per_formula_unit": 1.0, "magnetisation_T": 0.093, "site_moments_μB": {"Cu": -0.3, "Pu": 1.57, "O1": -0.08, "O2": -0.12, "O3": -0.13}, "spin_polarisation_at_fermi_level_percent": 100, "whole_band_gap_of_the_insulating_spin_eV": 1.09, "with_spin_orbit": {"sizes_of_spin_moments_μB": {"Cu": 0.26, "Pu": 1.36}, "net_spin_moment_μB_per_formula_unit": 0.92}, "without_it_on_the_same_k_points": {"sizes_of_spin_moments_μB": {"Cu": 0.3, "Pu": 1.57}, "net_spin_moment_μB_per_formula_unit": 1.0}, "list_of_orders": [{"order": "parallel spins on Pu with Cu opposed", "energy_meV_per_magnetic_atom": 0}, {"order": "spins opposed in none of the Pu–Pu pairs at 3.98 Å and half at 5.98 Å", "energy_meV_per_magnetic_atom": 5.2}, {"order": "spins opposed in all of the Pu–Pu pairs at 3.98 Å and all at 5.98 Å", "energy_meV_per_magnetic_atom": 8.0}, {"order": "spins opposed in none of the Pu–Pu pairs at 3.98 Å and all at 5.98 Å", "energy_meV_per_magnetic_atom": 10.4}]}, "ground_state": {"method": "r²SCAN", "program": "dft", "energy_above_hull_meV_per_atom": 147}, "notes_on_the_results": {"notes": ["By their coarse meshes of k-points, the list's energies can be several meV off.", "The pairs that O bridges at over 140° are Cu–O–Pu at 3.80 Å (144°), all opposed; and Pu–O–Pu at 3.98 Å (144°), all parallel.", "This is the lowest state found from 12 collinear starts. The list's distances and energies, per Pu, are from rougher runs with fewer k-points, on the structure relaxed from parallel spins. The list leaves out further states, from +11.4 up.", "It is a half-metal, with its gap in the minority spin. r²SCAN puts the filled 5f levels of plutonium too high and the empty ones too low, which can close a gap, and then makes its magnetic order and spin polarisation unreliable.", "Spin–orbit coupling takes the ground state's density of states at the Fermi level from 0.09 to 0.12 per eV per atom."]}}